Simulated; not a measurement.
{"fragment": "Ti(CH3C(CH2)CH3)(N(CH3)2)2Cl", "formula": "TiC8H20N2Cl", "face": "γ-TiAl(110)", "about": "Part of a network of reactions for the thermal atomic layer deposition of TiAl on itself. The slab was cut from the crystal at rev-vdW-DF2's lattice (a = 2.808, c = 4.064 Å), and is 8.4 Å thick, with its lowest 57% of atoms held and Al outermost. Its indices are those of the usual four-atom cell, whose a is √2 times that one. In rev-vdW-DF2 it had the lowest surface energy, by only 1 to 3%, of 8 endings of 5 low-index faces that aren't polar, each in its smallest cell, at chemical potentials midway between those of the film's equilibria with its two neighbouring solids. In rev-vdW-DF2's tests of this slab with Cl, CO and an adatom, a finer k-mesh than the energies' moved an energy of adsorption by up to 0.02 eV (1.3%), a wider cell (where the site was the same) by 0.02 eV (1.4%), and more held layers by 0.09 eV (6.0%), where the percentages are of those energies' mean size. The film is taken to be this form of the crystal, though it may grow in another, or be amorphous. The clean slab has no moment in rev-vdW-DF2, but r²SCAN+rVV10 has a magnetic state that is 5 meV an atom lower, which isn't used.", "method": "Plane-wave PAW DFT. rev-vdW-DF2 made the structures and vibrations, from starts that learned potentials proposed, and r²SCAN+rVV10, optB88-vdW and RPBE are single points on those structures. optB88-vdW is close kin to rev-vdW-DF2, so their agreement shows little, and RPBE has no dispersion, so it binds large fragments too weakly. A star marks what is adsorbed. Each fragment is alone in its cell on a clean face, where a film that grows is crowded and rough. Energies are electronic, with no zero-point energy unless they say so. The slab is Al64Ti48, with its lowest 64 atoms held, in a cell of 1.83 nm² by 25 Å, with a dipole correction. Its k-mesh is 2×2 shifted for structures and 2×2 shifted for energies, which are extrapolated from a Gaussian smearing of 0.2 eV. Each energy had a search for lower electronic states. rev-vdW-DF2's also tested for a magnet, and the other methods have spin only where it found one. Free molecules and solids were relaxed in rev-vdW-DF2 too, in cells and meshes of their own, and each method has one cutoff for them and the slab. Atoms count as bonded within 1.22 times the sum of their covalent radii plus 0.1 Å, and hollows of different stacking aren't told apart. Wavenumbers are with the slab held still, so by the reduced mass the stretch of a bond to one of its atoms is too low, by up to about half where that atom is much the lighter.", "search": "The learned potential PET-MAD relaxed 112 starts, which were made by docking it at random sites. It then tried 96 changes to the lowest. Another learned potential relaxed 144 more starts. DFT relaxed 3 of the proposed structures.", "known_errors": ["Against 9 binding energies of H, O and small molecules on Ru, Rh and Ir, derived from measurements, the mean absolute error was 0.33 eV (29% of the mean size) in rev-vdW-DF2, 0.49 (43%) in r²SCAN+rVV10, 0.33 (29%) in optB88-vdW and 0.29 (25%) in RPBE. In rev-vdW-DF2, all of them were too strong. RPBE's error is mostly that of NH₃ and two alkanes, which it binds too weakly or not at all. In rev-vdW-DF2, 7 differences between them of over 0.2 eV (0.61 on average) were 25% off, and 100% had the right sign. So rev-vdW-DF2 missed our pass mark (0.2 eV and 25%, with differences under 50% off and 85% right in sign). Trends between faces are barely tested. No measured case had a halogen, a precursor or a large ligand, or was on Mo or a compound.", "In all 26 whole reactions that were checked against tabulated enthalpies (of metal halides, carbonyls and RuO₄), all four methods put the way from the gaseous precursor to the film too far uphill, by a mean 1.6 to 1.9 eV a molecule (47% to 57% of the mean size). Their spread doesn't show this error, and how it's shared among the steps is unknown.", "A random 75 early fragments were searched again, about three times as hard and from another seed. In rev-vdW-DF2 that found a state over 0.1 eV lower (3% of a mean formation energy) in 6 of them, by at most 0.8 eV. The larger ones among them had had about 50 to 65 starts on PET-MAD, where later ones have 112."], "first_starts_that_became_something_else_on_PET-MAD": {"Ti(N(CH3)2)2Cl* + CH3C(CH2)CH3*": 23, "Ti(CH3C(CH2)CH3)(N(CH3)2)2* + Cl*": 11}, "formation_energy_eV": {"reaction": "Ti(solid) + 8 CH4(g) + 2 NH3(g) + HCl(g) → Ti(CH3C(CH2)CH3)(N(CH3)2)2Cl* + 9.5 H2(g)", "rev-vdW-DF2": 2.56, "r²SCAN+rVV10": 3.13, "optB88-vdW": 2.21, "RPBE": 6.6, "range": "4.39 eV, 121% of their mean size (0.92 eV without RPBE)", "signs": "agree"}, "in_rev-vdW-DF2": {"bonded": "Ti to 4 Al and 1 Ti; C to 1 Al (×2); N to 1 Al (×2); Cl to 1 Al", "bonds_to_the_slab_Å": {"Ti1–Al(s)": [2.77, 2.85, 2.91, 3.0], "Ti1–Ti(s)": [2.78], "C2–Al(s)": [2.19], "C5–Al(s)": [2.1], "N18–Al(s)": [1.95], "N27–Al(s)": [1.96], "Cl32–Al(s)": [2.42]}, "own_bonds_Å": {"Ti1–C2": 2.22, "Ti1–H3": 2.11, "C2–C5": 1.54, "C5–C6": 1.53, "C5–C10": 1.54, "Ti1–N18": 2.38, "C14–N18": 1.48, "N18–C19": 1.48, "Ti1–N27": 2.29, "C23–N27": 1.48, "N27–C28": 1.48, "Ti1–Cl32": 2.46}, "bader_charge_e": -2.39, "bader_charges_e": {"Ti1": 1.25, "C2": -0.68, "C5": -0.49, "C6": 0.01, "C10": 0.01, "C14": 0.3, "N18": -1.35, "C19": 0.3, "C23": 0.3, "N27": -1.34, "C28": 0.3, "Cl32": -0.77}, "work_function_eV": {"clean": 4.27, "with_it": 3.95}, "d_band_centre_of_the_bonded_atoms_when_clean_eV": 1.13, "largest_move_of_a_slab_atom_Å": 0.21, "poses_and_their_eV_above_it_on_the_structures_mesh": [["Ti to 4 Al and 1 Ti; C to 1 Al (×2); N to 1 Al (×2); Cl to 1 Al", 0.0], ["Ti to 3 Al and 1 Ti; C to 1 Al (×2); N to 1 Al (×2)", 0.26]], "structure_Å": "Ti1 0.00 0.00 1.55; C2 0.76 -2.04 1.96; H3 1.60 -1.36 1.70; H4 0.34 -1.71 2.95; C5 1.40 -3.44 2.10; C6 0.40 -4.43 2.70; H7 0.10 -4.12 3.72; H8 -0.51 -4.54 2.09; H9 0.85 -5.44 2.78; C10 2.65 -3.41 2.99; H11 3.48 -2.84 2.55; H12 3.01 -4.43 3.16; H13 2.42 -2.97 3.98; C14 3.03 0.10 2.87; H15 4.01 0.60 2.99; H16 2.64 -0.13 3.88; H17 3.22 -0.86 2.36; N18 2.10 0.95 2.11; C19 2.23 2.29 2.73; H20 1.83 2.30 3.76; H21 1.71 3.07 2.15; H22 3.30 2.58 2.77; C23 -2.26 -1.97 2.76; H24 -3.33 -2.25 2.84; H25 -1.77 -2.76 2.18; H26 -1.84 -1.96 3.78; N27 -2.12 -0.65 2.11; C28 -3.01 0.27 2.87; H29 -2.62 0.44 3.89; H30 -4.02 -0.18 2.95; H31 -3.09 1.24 2.37; Cl32 -0.72 2.18 2.42; Ti(s) -0.11 0.21 -1.22; Al(s) 2.27 1.04 0.17; Al(s) -0.15 2.63 0.12; Al(s) -2.48 -0.68 0.18; Al(s) -0.25 -2.31 0.03; Al(s) 2.02 -4.02 0.18"}, "doubts": ["Some of these results are doubtful; see the notes after them."], "notes_on_the_results": {"doubts": ["In DFT 1 of its 3 starts didn't stay whole, and the lowest of those became Ti(N(CH3)2)2Cl* + CH3C(CH2)CH3*, so this minimum may be a high and short-lived one, whose energy is no guide to how strongly the face binds it."]}, "run_times": ["a search for a fragment's poses with the learned potential PET-MAD (144 atoms): 2,068 s on 16 vCPUs (AMD EPYC).", "relaxations with a learned potential, and not DFT (144 atoms): 40 s on one shared H100.", "rev-vdW-DF2 relaxation of a slab, 4 runs (112 to 144 atoms): 58 to 4,428 s each on 16 vCPUs (AMD EPYC, Intel Xeon).", "rev-vdW-DF2 single point on a slab, with a search for lower electronic states, 3 runs (112 to 144 atoms): 33 to 1,088 s each on 16 vCPUs (AMD EPYC, Intel Xeon).", "r²SCAN+rVV10 single point on a slab, with a search for lower electronic states, 2 runs (112 to 144 atoms): 116 to 289 s each on 16 vCPUs (AMD EPYC, Intel Xeon).", "optB88-vdW single point on a slab, with a search for lower electronic states, 2 runs (112 to 144 atoms): 92 to 199 s each on 16 vCPUs (Intel Xeon).", "RPBE single point on a slab, with a search for lower electronic states, 2 runs (112 to 144 atoms): 26 to 80 s each on 16 vCPUs (AMD EPYC).", "rev-vdW-DF2 force constants of an adsorbate by finite differences in the DFT code, 6 runs (144 atoms): 782 to 2,403 s each on 16 vCPUs (AMD EPYC, Intel Xeon)."]}